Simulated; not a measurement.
{"formula": "La3Rh2Zn4", "space_group": "C2/m", "property": "Bader charges", "method": {"name": "r²SCAN, with Bader's analysis of the density", "program": "our DFT code", "known_error": "In our tests on over 100 crystals, our DFT code's and VASP's mean charges of an element differed by 0.01 e in the median, and by about 0.3 e at most, in perchlorates, where our DFT code's match a calculation with all the electrons."}, "notes": ["Sites are numbered by element in the order of the structure's list, and are given only where an element's atoms differ by 0.05 e or more.", "A Bader charge is not an oxidation state: in a salt it's usually smaller, and in an alloy it also counts how the atoms share the space.", "Our own script averages the atoms' charges, and gives any maximum of the density on a bond between two like atoms of a non-metal or metalloid to those atoms.", "Electrons between the atoms, as in an electride, count as an atom's unless the density has a maximum there."], "values": {"mean_charges_e": {"La": 1.41, "Rh": -1.32, "Zn": -0.39}, "charges_of_unlike_sites_e": {"Zn1": -0.36, "Zn2": -0.43}, "mean_basin_volumes_Å3": {"La": 22.7, "Rh": 25.5, "Zn": 20.0}}, "structure": {"cell": {"a": 11.56, "b": 4.203, "c": 8.763, "beta": 110.65}, "sites": [["La", "2a", 0, 0, 0], ["La", "4i", 0.3142, 0, 0.35], ["Rh", "4i", 0.3869, 0, 0.7315], ["Zn", "4i", 0.0339, 0, 0.3714], ["Zn", "4i", 0.2773, 0, 0.9437]], "relaxed_in": "r²SCAN", "starting_structure": "a calculated one from the Alexandria database"}, "ground_state": {"method": "r²SCAN", "program": "our DFT code", "energy_above_hull_meV_per_atom": 40, "magnetic_order": "none"}, "run_times": {"this_property": ["Our DFT code, r²SCAN single point with Bader charges (9 atoms, 480 k-points): 16 s on 16 vCPUs (AMD EPYC)."]}}